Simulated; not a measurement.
{"formula": "HfSiS", "space_group": "P4/nmm", "property": "optical response and colour of a metal", "method": {"name": "r²SCAN", "program": "dft", "known_error": "In our tests on 21 metals, its reflectance near 633 nm missed the measured one by 4 percentage points in the median, but by 19 to 28 in copper, TiN and AuAl₂, and in an earlier test by 38 in VN."}, "notes": ["The spectrum is that of independent particles, without local fields or spin–orbit coupling. The free electrons' damping isn't calculated, but taken as 0.1 eV. The transitions between bands are smeared by 0.1 eV, and their lifetimes, which would smooth peaks and dips, are left out.", "A reflectance is a flat surface's at normal incidence, and the colour is that of its mirror reflection in daylight. They and ε are means over polarisations. The film is free-standing and has that mean ε, and the sunlight is AM1.5G. The sphere is far smaller than the wavelength, and a value for a range is a mean over photon energy.", "The lowest plasmon is taken as the first energy at which ε₁ rises through zero with an ε₂ under 2, or under 5 if that zero is sharp. The strongest peak of energy loss can lie far higher. Over 8 eV ε₁ often grazes zero, so the plasmon can be many eV wide, and another zero could have counted. Its energy hasn't been tested against measurement."], "structure": {"origin_choice": 2, "cell": {"a": 3.524, "c": 8.035}, "sites": [["Hf", "2c", 0.25, 0.25, 0.2673], ["Si", "2a", 0.75, 0.25, 0], ["S", "2c", 0.25, 0.25, 0.6214]], "relaxed_in": "r²SCAN", "starting_structure": "a measured one from the Crystallography Open Database"}, "values": {"unscreened_plasma_energy_of_free_electrons_eV": 2.82, "least_unscreened_plasma_energy_over_polarisations_eV": 1.24, "polarisation_of_plasmon_and_onset": "across c", "lowest_plasmon_eV": 20.94, "interband_onset_eV": null, "reflectance_percent": {"450 nm": 41, "550 nm": 43, "633 nm": 43, "650 nm": 44}, "permittivity_at_633_nm": {"ε1": 8.4, "ε2": 12}, "interband_ε2": {"0.5 eV": 51, "0.75 eV": 10, "1 eV": 6.5, "1.25 eV": 7.3, "1.5 eV": 12, "2 eV": 12, "3 eV": 12, "5 eV": 13}, "colour_CIELAB": {"L*": 71, "a*": -1, "b*": 2, "C*": 2}, "sunlight_absorbed_by_an_opaque_piece_percent": 54, "daylight_through_a_10_nm_film_percent": 34, "width_of_hyperbolic_range_eV": 0.35, "absorption_of_a_small_sphere_in_water_um2_per_um3": {"400 to 700 nm": 12, "700 to 1350 nm": 6.3}, "mean_interband_ε2_from_800_to_2500_nm": 12}, "ground_state": {"method": "r²SCAN", "program": "dft", "energy_above_hull_meV_per_atom": 0, "magnetic_order": "none"}, "notes_on_the_results": {"notes": ["The free electrons' plasma energy is 2.82 eV (3.3 across c and 1.2 along c). The plasmon is given for light polarised across c, where the crystal conducts best. That polarisation's ε₁ first rises through zero at 1.19 eV, but with an ε₂ of 9.6 that is too damped to count as a plasmon. The lowest zero that is sharp, or has little loss, is the plasmon at 20.94 eV.", "Up to 8 eV, the mean ε₂ of the transitions between bands has a local peak of 14 at 4.2 eV. For light polarised across c, the ε₂ of the transitions between bands is already over 1 at 0.3 eV, the lowest energy that is looked at, so no onset is given. A clear window, in which it stays under 1 just above the plasmon, is looked for only where the plasmon lies under 5 eV.", "At 633 nm, depending on the polarisation, it reflects 45% across c and 40% along c, a contrast of 5 points.", "Between 0.5 and 5 eV, a small sphere of it in water absorbs with its most prominent peak at 1.12 eV, where its cross-section for each volume is 9.1 μm² per μm³ and ε is −3.1 + 9.2i for the polarisation that absorbs most. By 5 eV that cross-section has risen further, to 33. The sphere's plasmon needs ε₁ near −3.5 and a small ε₂.", "From 0.66 eV to 1.01 eV the crystal is hyperbolic: ε₁ is negative for one polarisation and positive for another, and in both larger in size than ε₂. The loss matters least at 0.84 eV, where ε is −25 + 11i across c and 10 + 4.5i along c. Its lower end is set by the positive ε₁, where ε is 6.7 + 7.1i along c. Its upper end is set by the negative ε₁, where ε is −8.9 + 9.0i across c."]}, "run_times": {"this_property": ["r²SCAN single point with independent-particle optics (6 atoms, 576 k-points, 41 empty bands): 13 min on 4 vCPUs (AMD EPYC)."]}}